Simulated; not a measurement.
{"property": "hyperfine couplings of a paramagnetic defect, as ESR and ENDOR would see them", "host": "wurtzite AlN", "formula": "AlN", "defect": "Li on a site of Al next to Sc on a site of Al", "symbol": "Li_Al–Sc_Al", "charge": 1, "spin_S": "3/2", "method": "Every coupling is calculated by DFT, and not measured, in the plane-wave PAW program VASP 6.6.1 (a patched build), with the tensors as in Szász, Hornos, Marsman and Gali (Phys. Rev. B 88, 075202). Each is under its method's name: the screened hybrid HSE06; DD-PBE0, an unscreened hybrid with a share of 1/ε∞ = 0.236 of exact exchange (with ε∞ from r²SCAN in our DFT code); the meta-GGA r²SCAN; or the GGA PBEsol. With less exact exchange a trapped carrier tends to spread further. The cell has 160 sites, on r²SCAN's lattice from our DFT code, with the Γ point alone, a cutoff of 435 eV and the PAW files Al_GW, Li_sv_GW, N and Sc_sv. The starting structure and the spin came from an earlier search over sites, shapes and spins, in r²SCAN and HSE06 in our DFT code. HSE06 relaxed it at that spin, aiming at forces under 0.05 eV/Å. Each method was then made self-consistent at that one structure and spin, from HSE06's orbitals. To show the one k-point's error, which is probably smaller in the hybrids, PBEsol was also run on a 2×2×2 Monkhorst–Pack mesh. The contact term includes VASP's perturbative term for the core's polarisation at N and Sc, which VASP finds with a GGA's potential in every method. It leaves out the frozen core's polarisation at Al. No zero-field splitting is given, since this method can't give one for spins on heavier atoms or on separate anions. The calculation is scalar-relativistic, with no spin–orbit coupling, and so has no g shift and no orbital term. It has no vibrations either. Nuclear spins, moments and abundances are from EasySpin's table, after Stone (IAEA INDC(NDS)-0658 and 0650).", "lab_check": "For nuclei other than transition-metal guests' own, the method passed its check against 73 measured couplings of 45 centres: HSE06's median error in a coupling's size was 7%, with 65 within 30%. DD-PBE0's was 7%, r²SCAN's 10% and PBEsol's 19%. HSE06's median error in 16 measured quadrupole couplings' sizes was 8%, and 58 of 71 centres had the point group of their source's model. Signs weren't checked, and many of the measured values were read from abstracts or from others' tables. Another 8 measured centres have no finished calculation.", "known_error": "In tests in HSE06 on a few centres, the largest coupling of the atom with the most spin changed by up to 7% in a cell twice as large (5 centres, in SiC, AlN, Si₃N₄ and HfO₂), by up to 3% with a higher cutoff and finer grids (9 centres), and by under 1% when relaxed further (10). In the first two of those tests, weaker couplings changed by up to 11% and 6%. All of those were at the Γ point. For five more centres in smaller cells of InGaZnO₄, In₂O₃ and ZnO, three of them at a mean-value point, the higher cutoff and finer grids changed none by over 4%. In narrower gaps the spin reaches further, and the errors are larger: for Se⁺ in Si, in PBEsol, 512 sites on a mesh changed the nearest Si's coupling by about 20%, and a weaker one by over a factor of two. Each PAW file was tested on a few small radicals or free ions, against all-electron X2C in PySCF in the same functional, with the coupling's operator by our own code. Each isotope below has VASP's error in a for the worst test with s-like spin, and for the worst with pure p or d spin, whose a comes from polarisation alone, where there was such a test. Those errors are percentages of the all-electron HSE06 value, and a positive one lies on the side away from zero. With p or d spin, much of r²SCAN's and PBEsol's difference from HSE06 in a is this error in the core's treatment, so b and the atoms' spins compare the functionals more fairly. The field gradients weren't tested in that way. Quadrupole couplings of B, Zn, Ga, Ge and In may be somewhat off. Searching 61 defects again, with three times the random moves, found a lower state at 7 of their 183 stable charges (4%).", "definitions": "Couplings are for H = S·A·I, with the state's whole spin S, and include the sign of the isotope's magnetic moment. The isotropic part a is the contact term. The axial part b is half of the dipolar principal value of largest size, so an axial tensor has a + 2b along its axis and a − b across it. At g = 2, 28.0 MHz splits a line by 1 mT. Vzz is the electric field gradient's principal value of largest size, and η is |Vxx − Vyy|/|Vzz|. In the methods other than HSE06, b and Vzz are from the principal values whose axes lie nearest to HSE06's. An atom's spin is the net spin, in electrons, of all the space that is nearer to it than to any other atom, so a vacancy's is shared among its neighbours. The parts by angular momentum are those within its PAW sphere, which misses much of a diffuse orbital and can take in some of a neighbour's. Places are in Å from the defect's middle. They and the axes are in the Cartesian frame of the primitive cell below. A small v is a vacancy.", "notes": ["Another state, with Sz = 1/2, was relaxed too, and in HSE06 lies 0.03 eV above this one. That one has opposed spins, and so is a mixture of spin states, whose own energies usually lie further apart.", "The quadrupole coupling of Al may be somewhat too small, through its PAW file.", "The quadrupole coupling of Li may be somewhat too large. "], "structure_in_HSE06": {"in_words": "One Sc lies on a 4-fold site of Al, with 4 N at 2.03 to 2.08 Å. One Li lies on a 4-fold site of Al, with 4 N at 1.99 to 2.11 Å. Those two atoms are 3.14 Å apart.", "atoms_as_element_x_y_z_spin": ["Sc -0.78 0.45 1.29 0.00", "Li 0.78 -0.45 -1.29 0.12", "N 0.90 -0.52 0.70 0.26", "N -2.49 -0.52 0.74 0.00", "N -0.80 2.43 0.74 0.00", "N 2.50 0.57 -1.77 0.72", "N 0.76 -2.47 -1.77 0.72", "N -0.80 0.46 3.37 0.00", "N -1.01 0.59 -1.73 0.72"]}, "spin_on_all_atoms_by_element": {"HSE06": {"Al": 0.0, "Li": 0.12, "N": 2.88, "Sc": 0.0}, "DD-PBE0": {"Al": 0.01, "Li": 0.12, "N": 2.87, "Sc": 0.0}, "r²SCAN": {"Al": 0.0, "Li": 0.11, "N": 2.89, "Sc": 0.0}, "PBEsol": {"Al": 0.06, "Li": 0.1, "N": 2.83, "Sc": 0.01}, "PBEsol on the mesh": {"Al": 0.06, "Li": 0.1, "N": 2.82, "Sc": 0.01}}, "isotopes": {"⁴⁵Sc": {"I": "7/2", "γ/2π_MHz/T": 10.359, "Q_barn": -0.22, "natural_abundance_percent": 100.0, "tests_on_radicals": {"with pure d spin": {"all_electron_a_in_HSE06_MHz": -230, "VASP's_error_percent": {"HSE06": 3, "r²SCAN": -24, "PBEsol": 4}}, "with s-like spin": {"all_electron_a_in_HSE06_MHz": 1569, "VASP's_error_percent": {"HSE06": -4, "r²SCAN": 1, "PBEsol": -4}}, "VASP's_error_in_b_in_HSE06_percent": 13}}, "⁷Li": {"I": "3/2", "γ/2π_MHz/T": 16.548, "Q_barn": -0.04, "natural_abundance_percent": 92.41, "tests_on_radicals": {"with s-like spin": {"all_electron_a_in_HSE06_MHz": 385, "VASP's_error_percent": {"HSE06": -5, "r²SCAN": -7, "PBEsol": -4}}}}, "¹⁴N": {"I": "1", "γ/2π_MHz/T": 3.078, "Q_barn": 0.02044, "natural_abundance_percent": 99.632, "tests_on_radicals": {"with s-like spin": {"all_electron_a_in_HSE06_MHz": 127, "VASP's_error_percent": {"HSE06": 2, "r²SCAN": 13, "PBEsol": 5}}, "with pure p spin": {"all_electron_a_in_HSE06_MHz": 26.2, "VASP's_error_percent": {"HSE06": 6, "r²SCAN": 67, "PBEsol": 22}}, "VASP's_error_in_b_in_HSE06_percent": 3}}, "²⁷Al": {"I": "5/2", "γ/2π_MHz/T": 11.103, "Q_barn": 0.1466, "natural_abundance_percent": 100.0, "tests_on_radicals": {"with s-like spin": {"all_electron_a_in_HSE06_MHz": 640, "VASP's_error_percent": {"HSE06": -1, "r²SCAN": -5, "PBEsol": 0}}, "with pure p spin": {"all_electron_a_in_HSE06_MHz": -118, "VASP's_error_percent": {"HSE06": 4, "r²SCAN": 11, "PBEsol": -4}}, "VASP's_error_in_b_in_HSE06_percent": 0}}}, "about_the_shells": "No symmetry was imposed on the runs. The approximate point group has those of the crystal's operations that keep the nearby atoms within 0.07 Å (0.2 Å in a flexible network, if its bonds match), and the main spins and their couplings within 15%, in HSE06 or on a mesh if one was run. Spins and tensors are averaged over it, since the supercell and its k-point often have less symmetry than the defect. Where they split like nuclei by more than that, the group found is too low. A shell is the nuclei of one element that lie about as far from the defect's middle and whose principal values match within about 5% of the largest, by symmetry or by chance. Its values are their mean, and its place, neighbours and axis are those of one of them. Only the defect's own atoms, those with the most spin and the most strongly coupled are given, and none that lies nearly as close to the defect's image in the next cell. The values are for one frozen structure, whose spin can be gathered on fewer atoms than ESR finds. A real centre that hops or tunnels between like distortions shows their average, and one on another of the host's sites may differ.", "approximate_point_group": "Cs", "shells": [{"nucleus": "⁴⁵Sc", "count": 1, "role": "the defect's own", "place_Å": "-0.78 0.45 1.29", "from_the_nearest_atom_with_the_most_spin_Å": 3.02, "neighbours": "4 N at 2.03 to 2.08 Å", "spin_on_each_atom": {"HSE06": -0.001, "DD-PBE0": -0.001, "r²SCAN": 0.002, "PBEsol": 0.011, "PBEsol on the mesh": 0.011}, "spin_in_its_sphere_in_HSE06": {"p": 0.002}, "isotropic_a_MHz": {"PBEsol": 1.32, "PBEsol on the mesh": 3.39}, "core's_part_of_a_in_HSE06_MHz": 0.0, "axial_b_MHz": {"HSE06": 1.2, "DD-PBE0": 1.22, "r²SCAN": 1.68, "PBEsol": 2.27, "PBEsol on the mesh": 2.35}, "principal_values_in_HSE06_MHz": [2.96, -0.79, -0.49], "axis_of_b_in_HSE06": "0.86 -0.49 0.16", "quadrupole_coupling_eQVzz/h_MHz": {"HSE06": -10.7, "DD-PBE0": -10.7, "r²SCAN": -10.1, "PBEsol": -8.66, "PBEsol on the mesh": -8.88}, "η_in_HSE06": 0.28}, {"nucleus": "⁷Li", "count": 1, "role": "the defect's own", "place_Å": "0.78 -0.45 -1.29", "from_the_nearest_atom_with_the_most_spin_Å": 2.11, "neighbours": "4 N at 1.99 to 2.11 Å", "spin_on_each_atom": {"HSE06": 0.122, "DD-PBE0": 0.122, "r²SCAN": 0.11, "PBEsol": 0.098, "PBEsol on the mesh": 0.102}, "spin_in_its_sphere_in_HSE06": {"p": 0.018, "d": 0.001}, "isotropic_a_MHz": {"HSE06": -0.4, "DD-PBE0": -0.43, "PBEsol": -3.44, "PBEsol on the mesh": -2.17}, "axial_b_MHz": {"HSE06": -1.24, "DD-PBE0": -1.23, "r²SCAN": -1.07, "PBEsol": -0.73, "PBEsol on the mesh": -0.72}, "principal_values_in_HSE06_MHz": [-2.89, 1.08, 0.6], "axis_of_b_in_HSE06": "-0.01 0.01 1.00", "quadrupole_coupling_eQVzz/h_MHz": {"HSE06": 0.14, "DD-PBE0": 0.14, "r²SCAN": 0.1, "PBEsol": 0.05, "PBEsol on the mesh": 0.04}}, {"nucleus": "¹⁴N", "count": 1, "role": "the one with the most spin in HSE06", "place_Å": "-1.01 0.59 -1.73", "neighbours": "3 Al at 1.91 to 1.94 Å and 1 Li at 2.11 Å", "spin_on_each_atom": {"HSE06": 0.723, "DD-PBE0": 0.72, "r²SCAN": 0.666, "PBEsol": 0.539, "PBEsol on the mesh": 0.555}, "spin_in_its_sphere_in_HSE06": {"s": 0.016, "p": 0.48}, "isotropic_a_MHz": {"HSE06": 6.49, "DD-PBE0": 6.31, "r²SCAN": 13.0, "PBEsol": 4.12, "PBEsol on the mesh": 4.25}, "core's_part_of_a_in_HSE06_MHz": -11.3, "axial_b_MHz": {"HSE06": 11.2, "DD-PBE0": 11.2, "r²SCAN": 10.5, "PBEsol": 7.84, "PBEsol on the mesh": 8.29}, "principal_values_in_HSE06_MHz": [28.9, -4.77, -4.72], "axis_of_b_in_HSE06": "0.80 -0.46 0.39", "quadrupole_coupling_eQVzz/h_MHz": {"HSE06": 5.32, "DD-PBE0": 5.3, "r²SCAN": 4.78, "PBEsol": 3.47, "PBEsol on the mesh": 3.76}, "η_in_HSE06": 0.04}, {"nucleus": "¹⁴N", "count": 2, "place_Å": "0.76 -2.47 -1.77", "from_the_nearest_atom_with_the_most_spin_Å": 3.53, "neighbours": "3 Al at 1.89 to 1.92 Å and 1 Li at 2.07 Å", "spin_on_each_atom": {"HSE06": 0.717, "DD-PBE0": 0.715, "r²SCAN": 0.668, "PBEsol": 0.563, "PBEsol on the mesh": 0.564}, "spin_in_its_sphere_in_HSE06": {"s": 0.016, "p": 0.479}, "isotropic_a_MHz": {"HSE06": 6.35, "DD-PBE0": 6.17, "r²SCAN": 12.8, "PBEsol": 4.17, "PBEsol on the mesh": 4.17}, "core's_part_of_a_in_HSE06_MHz": -11.2, "axial_b_MHz": {"HSE06": 11.2, "DD-PBE0": 11.2, "r²SCAN": 10.6, "PBEsol": 8.28, "PBEsol on the mesh": 8.47}, "principal_values_in_HSE06_MHz": [28.8, -4.92, -4.84], "axis_of_b_in_HSE06": "0.01 0.91 0.42", "quadrupole_coupling_eQVzz/h_MHz": {"HSE06": 5.34, "DD-PBE0": 5.33, "r²SCAN": 4.86, "PBEsol": 3.72, "PBEsol on the mesh": 3.84}, "η_in_HSE06": 0.01}, {"nucleus": "¹⁴N", "count": 1, "place_Å": "0.90 -0.52 0.70", "from_the_nearest_atom_with_the_most_spin_Å": 3.28, "neighbours": "2 Al at 1.86 Å, 1 Li at 1.99 Å and 1 Sc at 2.03 Å", "spin_on_each_atom": {"HSE06": 0.261, "DD-PBE0": 0.264, "r²SCAN": 0.302, "PBEsol": 0.332, "PBEsol on the mesh": 0.343}, "spin_in_its_sphere_in_HSE06": {"s": 0.01, "p": 0.186}, "isotropic_a_MHz": {"HSE06": 6.42, "DD-PBE0": 6.26, "r²SCAN": 8.48, "PBEsol": 4.66, "PBEsol on the mesh": 4.95}, "core's_part_of_a_in_HSE06_MHz": -4.36, "axial_b_MHz": {"HSE06": 3.03, "DD-PBE0": 3.05, "r²SCAN": 3.35, "PBEsol": 3.28, "PBEsol on the mesh": 3.31}, "principal_values_in_HSE06_MHz": [12.5, 3.75, 3.01], "axis_of_b_in_HSE06": "-0.13 0.07 0.99", "quadrupole_coupling_eQVzz/h_MHz": {"HSE06": 1.72, "DD-PBE0": 1.73, "r²SCAN": 1.79, "PBEsol": 1.76, "PBEsol on the mesh": 1.78}, "η_in_HSE06": 0.78}, {"nucleus": "²⁷Al", "count": 2, "place_Å": "2.37 -3.17 -1.08", "from_the_nearest_atom_with_the_most_spin_Å": 5.1, "neighbours": "4 N at 1.87 to 1.89 Å", "spin_on_each_atom": {"HSE06": -0.004, "DD-PBE0": -0.004, "r²SCAN": -0.005, "PBEsol": 0.0, "PBEsol on the mesh": 0.0}, "spin_in_its_sphere_in_HSE06": {"s": -0.003, "p": -0.005, "d": 0.004}, "isotropic_a_MHz": {"HSE06": -9.15, "DD-PBE0": -9.1, "r²SCAN": -8.96, "PBEsol": -7.48, "PBEsol on the mesh": -6.89}, "axial_b_MHz": {"HSE06": 0.34, "DD-PBE0": 0.34, "r²SCAN": 0.3, "PBEsol": 0.35, "PBEsol on the mesh": 0.3}, "principal_values_in_HSE06_MHz": [-9.54, -9.45, -8.46], "axis_of_b_in_HSE06": "0.77 -0.52 0.37", "quadrupole_coupling_eQVzz/h_MHz": {"HSE06": 3.73, "DD-PBE0": 3.73, "r²SCAN": 3.27, "PBEsol": 2.94, "PBEsol on the mesh": 2.88}, "η_in_HSE06": 0.47}, {"nucleus": "²⁷Al", "count": 2, "place_Å": "-2.46 -0.49 -1.11", "from_the_nearest_atom_with_the_most_spin_Å": 1.91, "neighbours": "4 N at 1.85 to 1.91 Å", "spin_on_each_atom": {"HSE06": -0.003, "DD-PBE0": -0.003, "r²SCAN": -0.004, "PBEsol": 0.001, "PBEsol on the mesh": 0.0}, "spin_in_its_sphere_in_HSE06": {"s": -0.003, "p": -0.004, "d": 0.004}, "isotropic_a_MHz": {"HSE06": -8.8, "DD-PBE0": -8.75, "r²SCAN": -8.47, "PBEsol": -6.65, "PBEsol on the mesh": -6.3}, "axial_b_MHz": {"HSE06": 0.44, "DD-PBE0": 0.44, "r²SCAN": 0.38, "PBEsol": 0.39, "PBEsol on the mesh": 0.35}, "principal_values_in_HSE06_MHz": [-9.33, -9.14, -7.93], "axis_of_b_in_HSE06": "0.86 0.42 -0.30", "quadrupole_coupling_eQVzz/h_MHz": {"HSE06": 5.05, "DD-PBE0": 5.04, "r²SCAN": 4.41, "PBEsol": 3.82, "PBEsol on the mesh": 3.81}, "η_in_HSE06": 0.61}, {"nucleus": "²⁷Al", "count": 2, "place_Å": "2.31 2.33 -1.08", "from_the_nearest_atom_with_the_most_spin_Å": 3.81, "neighbours": "4 N at 1.87 to 1.89 Å", "spin_on_each_atom": {"HSE06": -0.003, "DD-PBE0": -0.003, "r²SCAN": -0.004, "PBEsol": 0.001, "PBEsol on the mesh": 0.0}, "spin_in_its_sphere_in_HSE06": {"s": -0.003, "p": -0.005, "d": 0.004}, "isotropic_a_MHz": {"HSE06": -8.66, "DD-PBE0": -8.6, "r²SCAN": -8.53, "PBEsol": -6.91, "PBEsol on the mesh": -6.67}, "axial_b_MHz": {"HSE06": 0.37, "DD-PBE0": 0.37, "r²SCAN": 0.31, "PBEsol": 0.33, "PBEsol on the mesh": 0.33}, "principal_values_in_HSE06_MHz": [-9.11, -8.95, -7.92], "axis_of_b_in_HSE06": "-0.02 0.92 0.39", "quadrupole_coupling_eQVzz/h_MHz": {"HSE06": 3.75, "DD-PBE0": 3.75, "r²SCAN": 3.26, "PBEsol": 2.86, "PBEsol on the mesh": 2.83}, "η_in_HSE06": 0.49}], "agreement_between_methods": {"about": "Each is against HSE06. The overlap is 1 − Σ|s − s′|/Σ(|s| + |s′|) over all atoms, and is 1 where their spins are the same. The counts and the mean are over the shells above that have a principal value of 5 MHz or more in HSE06, and the mean is of the changes' sizes, in the principal value whose axis lies nearest to that of HSE06's largest. DD-PBE0 has nearly HSE06's share of exact exchange in this host, so their agreement is little test.", "DD-PBE0": {"overlap_of_the_atoms'_spins": 1.0, "shells_with_the_same_sign_of_a": "6 of 6", "same_strongest_shell": true, "mean_change_in_the_largest_principal_value_percent": 1}, "r²SCAN": {"overlap_of_the_atoms'_spins": 0.94, "shells_with_the_same_sign_of_a": "6 of 6", "same_strongest_shell": false, "mean_change_in_the_largest_principal_value_percent": 11}, "PBEsol": {"overlap_of_the_atoms'_spins": 0.83, "shells_with_the_same_sign_of_a": "6 of 6", "same_strongest_shell": false, "mean_change_in_the_largest_principal_value_percent": 23}}, "host_crystal": {"space_group": "P6_3mc", "primitive_cell_Å": ["3.1071 0.0000 0.0000", "-1.5536 2.6908 0.0000", "0.0000 0.0000 4.9789"], "supercell_matrix": [[-4, 0, 0], [1, -2, 2], [2, 5, 0]], "nearest_image_Å": 12.4}, "run_times": ["a rough start in PBEsol or PBEsol+U, an HSE06 relaxation, and the couplings in HSE06 and then in the three other methods, and in PBEsol on a mesh, in VASP (160 atoms): 4,087 s on 16 vCPUs (AMD EPYC).", "a rough start in PBEsol or PBEsol+U and an HSE06 relaxation of the other state, in VASP (160 atoms): 1,976 s on 16 vCPUs (AMD EPYC)."]}